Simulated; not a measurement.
{"formula": "Cr2Pd3Pt3", "space_group": "Pmmm", "property": "altermagnetism and spin splitting", "method": {"name": "r²SCAN", "program": "dft", "known_error": "Its classing of a given order agreed with a second analysis for all 137 antiferromagnets in our tests, so it is as sure as the calculated order and structure."}, "notes": ["The values leave out spin–orbit coupling.", "The remaining notes are on the crystal's structure and ground state.", "r²SCAN puts the magnetic metals Cr, Fe and Co too low in energy beside many of their compounds, so one that has been made can seem unstable, most of all where that element is among its competing phases.", "r²SCAN can give a metal moments that are too large, or that the real one lacks, and can choose the wrong order."], "structure": {"cell": {"a": 3.901, "b": 3.89, "c": 7.808}, "sites": [["Cr", "2q", 0, 0, 0.2508], ["Pd", "1e", 0, 0.5, 0], ["Pd", "2t", 0.5, 0.5, 0.2486], ["Pt", "1b", 0.5, 0, 0], ["Pt", "1d", 0.5, 0, 0.5], ["Pt", "1g", 0, 0.5, 0.5]], "relaxed_in": "r²SCAN", "starting_structure": "a calculated one from the Alexandria database"}, "values": {"is_altermagnet": false, "largest_spin_moment_within_a_sphere_μB": 3.34}, "ground_state": {"method": "r²SCAN", "program": "dft", "energy_above_hull_meV_per_atom": 25, "magnetic_order": "antiferromagnetic"}, "notes_on_the_results": {"notes": ["In the calculated order, spins are opposed in all of the Cr–Cr pairs at 3.89 Å and in all at 3.92 Å. The real crystal's pattern can be another.", "It isn't an altermagnet, since a translation takes one spin's atoms to the other's, which makes the two spins' bands the same at every k-point. None of the orders that were searched is one.", "The remaining notes are on the crystal's structure and ground state.", "The crystal lies 25 meV per atom above another structure of this formula, one from our own calculations in space group P4/mmm."]}}